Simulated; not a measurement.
{"formula": "Ti6GeTe2", "space_group": "P-62m", "property": "optical response and colour of a metal", "method": {"name": "r²SCAN", "program": "dft", "known_error": "In our tests on 21 metals, its reflectance near 633 nm missed the measured one by 4 percentage points in the median, but by 19 to 28 in copper, TiN and AuAl₂, and in an earlier test by 38 in VN."}, "notes": ["The spectrum is that of independent particles, without local fields or spin–orbit coupling. The free electrons' damping isn't calculated, but taken as 0.1 eV. The transitions between bands are smeared by 0.1 eV, and their lifetimes, which would smooth peaks and dips, are left out.", "A reflectance is a flat surface's at normal incidence, and the colour is that of its mirror reflection in daylight. They and ε are means over polarisations. The film is free-standing and has that mean ε, and the sunlight is AM1.5G. The sphere is far smaller than the wavelength, and a value for a range is a mean over photon energy.", "These are the figures of the magnetic order that is given, and can change much with that order. The plasma energy and colour can be far off if the moments are false.", "The lowest plasmon is taken as the first energy at which ε₁ rises through zero with an ε₂ under 2, or under 5 if that zero is sharp. The strongest peak of energy loss can lie far higher. Over 8 eV ε₁ often grazes zero, so the plasmon can be many eV wide, and another zero could have counted. Its energy hasn't been tested against measurement.", "The remaining notes are on the crystal's structure and ground state.", "r²SCAN can give a metal moments that are too large, or that the real one lacks, and can choose the wrong order."], "values": {"unscreened_plasma_energy_of_free_electrons_eV": 1.58, "least_unscreened_plasma_energy_over_polarisations_eV": 1.36, "polarisation_of_plasmon_and_onset": "along c", "lowest_plasmon_eV": 18.42, "interband_onset_eV": null, "reflectance_percent": {"450 nm": 48, "550 nm": 56, "633 nm": 58, "650 nm": 58}, "permittivity_at_633_nm": {"ε1": -3.0, "ε2": 22}, "interband_ε2": {"0.5 eV": 63, "0.75 eV": 39, "1 eV": 37, "1.25 eV": 38, "1.5 eV": 35, "2 eV": 22, "3 eV": 11, "5 eV": 10}, "plasmonic_quality_−ε1/ε2_at_633_nm": 0.13, "colour_CIELAB": {"L*": 80, "a*": -1, "b*": 8, "C*": 8}, "sunlight_absorbed_by_an_opaque_piece_percent": 43, "daylight_through_a_10_nm_film_percent": 24, "width_of_hyperbolic_range_eV": 0.0, "absorption_of_a_small_sphere_in_water_um2_per_um3": {"400 to 700 nm": 18, "700 to 1350 nm": 4.0}, "mean_interband_ε2_from_800_to_2500_nm": 41}, "structure": {"cell": {"a": 7.123, "c": 3.681}, "sites": [["Ti", "3f", 0.3832, 0, 0], ["Ti", "3g", 0.7561, 0, 0.5], ["Ge", "1a", 0, 0, 0], ["Te", "2d", "1/3", "2/3", 0.5]], "relaxed_in": "r²SCAN", "starting_structure": "a guess, made by putting other elements into another crystal's structure, and relaxing or resizing it with learned potentials"}, "ground_state": {"method": "r²SCAN", "program": "dft", "energy_above_hull_meV_per_atom": 52, "magnetic_order": "ferromagnetic"}, "notes_on_the_results": {"notes": ["The free electrons' plasma energy is 1.58 eV (1.4 across c and 2.0 along c). The plasmon is given for light polarised along c, where the crystal conducts best. That polarisation's ε₁ first rises through zero at 0.16 eV, but with an ε₂ of 161 that is too damped to count as a plasmon. The lowest zero that is sharp, or has little loss, is the plasmon at 18.42 eV.", "Up to 8 eV, the mean ε₂ of the transitions between bands has a local peak of 12 at 4.9 eV. For light polarised along c, the ε₂ of the transitions between bands is already over 1 at 0.3 eV, the lowest energy that is looked at, so no onset is given. A clear window, in which it stays under 1 just above the plasmon, is looked for only where the plasmon lies under 5 eV.", "Between 0.5 and 5 eV, a small sphere of it in water absorbs with its most prominent peak at 3.80 eV, where its cross-section for each volume is 42 μm² per μm³ and ε is 0.60 + 7.4i. The sphere's plasmon needs ε₁ near −3.5 and a small ε₂.", "From 5.58 eV to 5.91 eV, ε₁ is negative for one polarisation and positive for another, and that is the widest of several such stretches. But to count as hyperbolic it has to be larger in size than ε₂ in both, and no such range is 0.05 eV wide. Within that stretch it comes nearest at 5.80 eV, where ε is −0.76 + 8.4i across c and 0.90 + 9.1i along c."]}, "run_times": {"this_property": ["r²SCAN single point with independent-particle optics (9 atoms, 686 k-points, 140 bands, k·p interpolation between the k-points, spin-polarised): 3.5 min on 4 vCPUs (AMD EPYC)."]}}